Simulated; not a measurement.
{"formula": "Rb2NiBr2Cl2", "space_group": "Cmmm", "property": "relaxed structure and formation energy", "method": {"name": "r²SCAN+U+rVV10 (U = 2.4 eV on Ni)", "program": "dft", "known_error": "On oxides and halides with a U in our tests, it missed measured formation enthalpies by 0.03 eV per atom and volumes by 2% on average. Its competing phases and elements may have used any of our builds. Put on one zero, their energies agreed within 0.13 meV per atom in nine of ten, but about one magnetic run in fifty ended in another state."}, "notes": ["A learned potential took the relaxation's first steps, and DFT finished it. No distortion of lower symmetry was looked for, except any that an order of spins or orbitals brings, so the crystal may be unstable against one.", "The hull is built from a list of measured and predicted phases of these elements, in the same method. Most of those were relaxed by a learned potential and then loosely by DFT, which in a few left the potential's cell as it was.", "The energies of the metals with a U, and of O₂, F₂ and Cl₂, each have a shift that is fitted to measured formation enthalpies.", "The formation energy is relative to bcc Rb, Ni's fitted energy, solid Br₂ and Cl₂'s fitted energy.", "Our list of phases has no other structure of this formula, so none was compared.", "Its gap is called direct or indirect in the zone of the magnetic cell, which is twice as large as the crystal's primitive cell and folds its bands.", "In our tests on five chlorides and bromides, the gap in r²SCAN with a U was up to 1.5 eV too narrow.", "r²SCAN+U+rVV10 can choose the wrong magnetic order, or give one to a crystal that really has none."], "caution": "Some of these results are doubtful; see the notes after them.", "values": {"formation_energy_eV_per_atom": -1.456, "energy_above_hull_meV_per_atom": 147, "band_gap_eV": 2.01, "gap_is_direct": true, "least_direct_gap_eV": 2.01, "density_g_per_cm3": 3.23, "volume_Å3_per_atom": 33.82, "magnetic_order": "antiferromagnetic", "kind_of_order_is_decided_in_this_method": true, "net_moment_μB_per_formula_unit": 0.0, "dimensions_of_bonding": 3, "is_polar": false, "nearest_neighbours_Å": {"Ni–Cl": 2.31, "Ni–Br": 2.45, "Rb–Cl": 3.31}, "neighbours": {"Rb": "4 Cl at 3.31 Å and 4 Br at 3.51 Å [distorted RbCl₄Br₄ cube]", "Ni": "2 Cl at 2.31 Å and 2 Br at 2.45 Å [NiCl₂Br₂ square]", "Br": "1 Ni at 2.45 Å and 4 Rb at 3.51 Å", "Cl": "1 Ni at 2.31 Å and 4 Rb at 3.31 Å"}, "lowest_mixture_of_other_formulas": [{"formula": "RbNiCl3", "space_group": "P6_3/mmc", "share_of_atoms": 0.476, "formation_energy_eV_per_atom": -1.567, "structure_is_from": "the Materials Project"}, {"formula": "RbBr", "space_group": "Pm-3m", "share_of_atoms": 0.286, "formation_energy_eV_per_atom": -1.985, "structure_is_from": "the Materials Project"}, {"formula": "RbNiBr3", "space_group": "P6_3/mmc", "share_of_atoms": 0.238, "formation_energy_eV_per_atom": -1.217, "structure_is_from": "the Materials Project"}], "energy_above_that_mixture_meV_per_atom": 147}, "structure": {"cell": {"a": 9.976, "b": 11.123, "c": 4.267}, "sites": [["Rb", "4e", 0.25, 0.25, 0], ["Ni", "2c", 0.5, 0, 0.5], ["Br", "4h", 0.2541, 0, 0.5], ["Cl", "4j", 0, 0.2919, 0.5]], "relaxed_in": "r²SCAN+U+rVV10 (U = 2.4 eV on Ni)", "before_relaxation": {"source": "a calculated one, made by putting other elements into a structure from the Materials Project or the Crystallography Open Database and relaxing it with the learned potential PET-OMat", "space_group": "Cmmm", "cell": {"a": 10.041, "b": 10.874, "c": 4.574}, "sites": [["Rb", "4e", 0.25, 0.25, 0], ["Ni", "2c", 0.5, 0, 0.5], ["Br", "4h", 0.2647, 0, 0.5], ["Cl", "4j", 0, 0.2975, 0.5]]}}, "notes_on_the_results": {"notes": ["The RbBr in the mixture lies 3 meV per atom below its usual form, which is in space group Fm-3m (COD 9009737).", "Occupations of the d shells' natural orbitals, out of 1 for each spin, with U = 2.4 eV on Ni: Ni, majority 1.00 × 4, 0.99 and minority 1.00 × 2, 0.99, 0.29, 0.06.", "The electrons with a U may settle in several states, and this is the lowest that a search found in this cell."]}, "run_times": {"relaxation_and_ground_state": ["r²SCAN+U+rVV10 single point, 18 runs: from 9 s (7 atoms, 48 k-points, light settings) to 31 s (7 atoms, 120 k-points, spin-polarised, light settings) on 4 vCPUs (Intel Xeon), summing to 6.7 min.", "r²SCAN+U+rVV10 single point, 9 runs (14 atoms, spin-polarised): from 13 s (4×4×4 k-mesh, light settings) to 26 s (96 k-points) on 16 vCPUs, summing to 2.5 min.", "r²SCAN+U+rVV10 search for the lowest filling of the orbitals, 2 runs (spin-polarised, light settings): 44 s (14 atoms, 2×2×2 k-mesh) and 2.4 min (7 atoms, 12 k-points) on 4 vCPUs (Intel Xeon).", "r²SCAN+U+rVV10 relaxation, 4 runs: from 11 s (7 atoms, 48 k-points, spin-polarised, 5 steps) to 28 s (14 atoms, 3×3×3 k-mesh, spin-polarised, 8 steps) on 16 vCPUs (Intel Xeon), summing to 63 s.", "r²SCAN+U+rVV10 single point with band energies, 3 runs (14 atoms, 96 k-points, spin-polarised): from 16 s (bands at 56 k-points) to 31 s (bands at 54 k-points) on 16 vCPUs, summing to 69 s.", "Together these used 1.9 vCPU-hours."]}}